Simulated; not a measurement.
{"formula": "Mo5B2P", "space_group": "I4/mcm", "property": "surface energy and work function", "of": {"face": "(0 0 1)", "terminations": ["P, with 2 Mo at 1.22 Å beneath it as cut", "2 Mo, with MoB2 at 1.55 Å beneath it as cut"]}, "method": {"name": "r²SCAN on a slab", "program": "dft", "known_error": "In our r²SCAN tests, work functions were 0.2 eV too low on average and up to 0.7 (37 faces of 16 crystals), and five elements' mean surface energies within 21% of measurement; compounds' are untested."}, "notes": ["The surface stress is rough: in our test on one face of a metal, it went from 0.8 to 1.9 N/m with the mesh and the thickness.", "The cut breaks 33.6 Mo–Mo (2.82 to 3.15 Å) and 28.0 Mo–P (2.54 to 2.77 Å) bonds per nm², for the two new faces together.", "The slab's two sides differ, so its energy and stress are their means, and any pair of numbers is in the order of the terminations.", "The slab is bare and stoichiometric. A learned potential (PET-OMat) chose its cut and starting positions, from which r²SCAN relaxed it, with its middle held. A reconstruction may have been missed, and no other thickness was tried."], "structure": {"cell": {"a": 5.972, "c": 11.091}, "sites": [["Mo", "4c", 0, 0, 0], ["Mo", "16l", 0.1664, 0.6664, 0.14], ["B", "8h", 0.3818, 0.8818, 0], ["P", "4a", 0, 0, 0.25]], "relaxed_in": "r²SCAN", "starting_structure": "a calculated one from the Materials Cloud three-dimensional crystals database, as copied in the data set Massive Atomic Diversity", "slab": {"atoms": 32, "thickness_A": 11.1, "surface_cell": {"a": 5.97, "b": 5.97, "gamma": 90.0}}}, "values": {"mean_surface_energy_J_per_m2": 2.42, "work_function_eV": [4.71, 4.04], "mean_tensile_surface_stress_averaged_over_directions_N_per_m": 0.8, "outer_atoms_move_out_from_slab_middle_A": [{"P": -0.13}, {"Mo": -0.1}]}, "ground_state": {"method": "r²SCAN", "program": "dft", "energy_above_hull_meV_per_atom": 0, "magnetic_order": "none"}, "notes_on_the_results": {"notes": ["Another cut of this face gives 2.35 J/m²."]}, "run_times": {"this_property": ["The learned potential PET-OMat, first guess at the structure, which DFT may not use (16 atoms): 7 s on 4 vCPUs (AMD EPYC).", "The learned potential PET-OMat, screening and relaxations of candidate slabs, 3 runs (at most 112 atoms): from 75 s (1 face) to 1.7 min (13 faces) on 16 vCPUs, summing to 4.2 min.", "r²SCAN relaxation in a fixed cell, 7 runs (cell with vacuum): from 24 s (32 atoms, 49 k-points, 5 steps) to 4.2 min (96 atoms, 18 k-points, 7 steps) on 16 vCPUs (AMD EPYC), summing to 12 min.", "r²SCAN single point, 14 runs: from 16 s (16 atoms, 1,024 k-points) to 3.4 min (96 atoms, 32 k-points, cell with vacuum) on 16 vCPUs (AMD EPYC), summing to 16 min.", "Together these used 8.6 vCPU-hours.", "These runs were for 7 cuts of its faces together."]}}